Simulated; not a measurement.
{"formula": "PtSeO3", "space_group": "P2_1/m", "property": "Seebeck coefficient against doping and temperature", "of": {"carriers": "electrons"}, "method": {"name": "Boltzmann equation at a constant relaxation time, on r²SCAN's bands with spin–orbit coupling and without rVV10", "program": "The DFT code and BoltzTraP2 26.3.1", "known_error": "In our only tests with gaps over 1 eV in r²SCAN, on three oxides and TiCoSb, whose gaps reach 2.2 eV, it fell short of all 14 measured coefficients, typically by a third."}, "notes": ["BoltzTraP2 interpolated the bands from 301 k-points that symmetry leaves distinct, and misses further points near the edges by about 1 meV.", "Each mass is that of one parabolic band with as many electrons and the same conductivity or Seebeck coefficient.", "The values without an axis are for grains of all orientations side by side. In so low a symmetry the axes are the conductivity's principal ones, which are found anew at each doping and temperature.", "While one sign of carrier conducts, the coefficient depends on how the relaxation time changes with energy, and not on its length. The second set of values has scattering in proportion to the density of states, which in doped crystals missed measurements by more, nearly always falling short, and sometimes had the wrong sign.", "Doping only moves the Fermi level in the static crystal's bands, which is crude at 10²¹ per cm³. Phonon drag and polarons are left out, and whether the crystal can be so doped or so heated isn't calculated.", "The remaining notes are on the crystal's structure and ground state.", "In our tests on compounds of Rh, Ir, Pd, Pt or Au with oxygen or a halogen, the gap in r²SCAN+rVV10 was typically 30 to 50% narrower than HSE06's, which may itself be too wide."], "caution": "Some of these results are doubtful; see the notes after them.", "structure": {"cell": {"a": 4.091, "b": 6.773, "c": 5.256, "beta": 88.07}, "sites": [["Pt", "2a", 0, 0, 0], ["Se", "2e", 0.4951, 0.25, 0.6421], ["O", "2e", 0.2632, 0.25, 0.9481], ["O", "4f", 0.2672, 0.551, 0.3053]], "relaxed_in": "r²SCAN+rVV10", "starting_structure": "a calculated one from the Alexandria database"}, "values": {"net_doping_per_cm3": [1e+18, 1e+19, 1e+20, 1e+21], "seebeck_coefficient_microvolt_per_K": {"300 K": [-649, -451, -258, -97], "600 K": [-743, -545, -348, -165], "900 K": [-795, -597, -399, -209]}, "seebeck_coefficient_with_scattering_by_density_of_states_microvolt_per_K": {"300 K": [-584, -387, -199, -55], "600 K": [-686, -488, -293, -122], "900 K": [-751, -553, -356, -176]}, "seebeck_coefficient_by_axis_microvolt_per_K": {"best conducting": {"300 K": [-641, -444, -251, -99], "600 K": [-743, -544, -348, -168], "900 K": [-795, -597, -400, -209]}, "second": {"300 K": [-655, -457, -263, -98], "600 K": [-737, -539, -342, -159], "900 K": [-797, -599, -402, -216]}, "third": {"300 K": [-682, -484, -287, -85], "600 K": [-749, -551, -352, -160], "900 K": [-792, -593, -395, -201]}}, "conductivity_over_relaxation_time_1e18_per_ohm_m_s": {"300 K": [0.014, 0.14, 1.4, 12], "600 K": [0.012, 0.12, 1.2, 11], "900 K": [0.01, 0.1, 1.0, 9.8]}, "conductivity_over_relaxation_time_by_axis_1e18_per_ohm_m_s": {"best conducting": {"300 K": [0.03, 0.3, 2.9, 24], "600 K": [0.024, 0.24, 2.4, 22], "900 K": [0.022, 0.22, 2.2, 20]}, "second": {"300 K": [0.0068, 0.068, 0.67, 5.8], "600 K": [0.0057, 0.057, 0.56, 4.9], "900 K": [0.005, 0.05, 0.5, 4.6]}, "third": {"300 K": [0.0053, 0.053, 0.55, 5.5], "600 K": [0.0052, 0.052, 0.52, 4.9], "900 K": [0.0047, 0.047, 0.46, 4.4]}}, "undoped_seebeck_coefficient_microvolt_per_K": {"900 K": -372}, "undoped_seebeck_coefficient_with_scattering_by_density_of_states_microvolt_per_K": {"900 K": -558}, "undoped_seebeck_coefficient_by_axis_microvolt_per_K": {"best conducting": {"900 K": -818}, "second": {"900 K": 468}, "third": {"900 K": -447}}, "undoped_conductivity_over_relaxation_time_1e18_per_ohm_m_s": {"900 K": 8.5e-05}, "undoped_conductivity_over_relaxation_time_by_axis_1e18_per_ohm_m_s": {"best conducting": {"900 K": 0.00014}, "second": {"900 K": 7.7e-05}, "third": {"900 K": 3.9e-05}}, "undoped_carriers_of_each_sign_per_cm3": {"900 K": 5400000000000000.0}, "fermi_level_above_the_conduction_band_bottom_eV": {"300 K": [-0.13, -0.07, -0.01, 0.09], "600 K": [-0.32, -0.2, -0.08, 0.07], "900 K": [-0.53, -0.35, -0.17, 0.03]}, "conductivity_mass_in_electron_masses": {"300 K": [2.0, 2.0, 2.1, 2.4], "600 K": [2.4, 2.4, 2.4, 2.7], "900 K": [2.7, 2.7, 2.7, 2.9]}, "seebeck_mass_in_electron_masses": {"300 K": [3.3, 3.3, 3.4, 3.5], "600 K": [3.4, 3.5, 3.5, 3.5], "900 K": [3.4, 3.4, 3.4, 3.5]}, "highest_power_factor_over_relaxation_time_1e10_W_per_m_K2_s": {"300 K": 12, "600 K": 29, "900 K": 43}, "doping_at_that_power_factor_per_cm3": {"300 K": 4e+20, "600 K": 1e+21, "900 K": 1e+21}, "seebeck_coefficient_at_that_power_factor_microvolt_per_K": {"300 K": -148, "600 K": -165, "900 K": -209}, "gap_of_these_bands_eV": 1.91}, "ground_state": {"method": "r²SCAN+rVV10", "program": "dft", "energy_above_hull_meV_per_atom": 79, "magnetic_order": "none"}, "notes_on_the_results": {"notes": ["The bands have a gap of 1.91 eV, against a gap of 2.01 eV without spin–orbit coupling.", "Within 0.3 eV of their bottom, the conduction bands have minima at Γ (one valley).", "The undoped values hang on the gap, and the coefficient above all on the assumption that electrons and holes have the same relaxation time. At 900 K they hold only for a perfect crystal, since a real one's defects can outnumber so few carriers. At 900 K the coefficient can be tens of μV/K off, since the sums count no state over 18 kT from the Fermi level. At 300 and 600 K the gap is too wide for the sums to give them.", "The highest power factor is sought among the dopings of 10¹⁷ to 10²¹ per cm³ that give the coefficient the carriers' own sign, and leave the Fermi level within 0.5 eV of the gap. At 600 and 900 K it is still rising at one of those limits."]}, "run_times": {"this_property": ["r²SCAN single point, 2 runs (10 atoms): 9 s (72 k-points) and 18 s (280 k-points) on 4 vCPUs (AMD EPYC).", "r²SCAN single point with band energies (10 atoms, 72 k-points, bands at 142 k-points): 9 s on 16 vCPUs (AMD EPYC).", "r²SCAN single point with band energies, 2 runs (10 atoms, 72 k-points): 11 s (bands at 15 k-points) and 13 s (bands at 34 k-points) on 4 vCPUs (AMD EPYC).", "r²SCAN+SOC single point with band energies, 3 runs (10 atoms, 72 k-points): from 11 s (bands at 5 k-points) to 44 s (bands at 246 k-points) on 16 vCPUs, summing to 95 s.", "BoltzTraP2, band interpolation and Boltzmann transport (10 atoms, 9 bands, 301 irreducible k-points): 8 s on 4 vCPUs (AMD EPYC).", "BoltzTraP2, band interpolation and search for valleys (10 atoms, 9 bands, 301 irreducible k-points): 5 s on 4 vCPUs (AMD EPYC).", "Together these used 32 vCPU-minutes."]}}